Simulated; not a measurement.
{"formula": "Ni3S4", "space_group": "Fd-3m", "property": "surface energy and work function", "of": {"face": "(1 1 0)", "termination": "half a plane of S, with half a plane of Ni at 0.11 Å, half a plane of S at 0.22 Å and Ni2S2 at 1.77 Å beneath it as cut"}, "method": {"name": "r²SCAN on a slab", "program": "dft", "known_error": "In our r²SCAN tests on four faces of Fe and Ni, work functions were 0.25 to 1.0 eV too low, and Fe's mean surface energy matched measurement; other magnets' are untested."}, "notes": ["The slab was started in the crystal's magnetic order, and no other was tried at the face.", "The surface stress is rough: in our test on one face of a metal, it went from 0.8 to 1.9 N/m with the mesh and the thickness.", "The moments are sizes, for each element's outermost atoms, however deep those lie. Each is within a sphere whose radius is about 0.4 of its atom's shortest bond, so a change in that bond at the face changes the value by that alone.", "The cut isn't flat, but goes round some atoms.", "The cut breaks 15.9 Ni–S (2.17 to 2.28 Å) bonds per nm², for the two new faces together.", "The slab is bare and stoichiometric. A learned potential (PET-OMat) chose its cut and starting positions, from which r²SCAN relaxed it. A reconstruction may have been missed, and no other thickness was tried.", "The remaining notes are on the crystal's structure and ground state.", "Without a U, r²SCAN can turn an insulating sulfide or selenide with moments into a metal, as r²SCAN did GaV₄S₈ in our tests, though most such metals had no gap in HSE06 either."], "caution": "The crystal's structure or ground state is in some doubt; see the notes after the results.", "structure": {"origin_choice": 2, "cell": {"a": 9.42}, "sites": [["Ni", "8a", 0.125, 0.125, 0.125], ["Ni", "16d", 0.5, 0.5, 0.5], ["S", "32e", 0.2582, 0.2582, 0.2582]], "relaxed_in": "r²SCAN", "starting_structure": "a measured one from the Crystallography Open Database", "slab": {"atoms": 56, "thickness_A": 13.3, "surface_cell": {"a": 6.66, "b": 9.42, "gamma": 90.0}}}, "values": {"surface_energy_J_per_m2": 0.91, "work_function_eV": 5.51, "tensile_surface_stress_averaged_over_directions_N_per_m": 0.4, "outer_atoms_move_out_from_slab_middle_A": {"S": -0.14}, "moment_within_spheres_of_topmost_atoms_μB": {"Ni": 0.41}, "their_moment_within_spheres_in_the_crystal_μB": {"Ni": 0.41}}, "ground_state": {"method": "r²SCAN", "program": "dft", "energy_above_hull_meV_per_atom": 0, "magnetic_order": "ferrimagnetic"}, "notes_on_the_results": {"notes": ["The remaining notes are on the crystal's structure and ground state.", "DFT often gives a metal weak moments that the real one lacks, so this one's may not be real."]}, "run_times": {"this_property": ["The learned potential PET-OMat, first guess at the structure, which DFT may not use (14 atoms): 10 s on 4 vCPUs (Intel Xeon).", "The learned potential PET-OMat, screening and relaxations of candidate slabs, 4 runs: from 45 s (at most 96 atoms, 1 face) to 4.3 min (at most 96 atoms, 7 faces) on 16 vCPUs (AMD EPYC), summing to 8.4 min.", "r²SCAN relaxation in a fixed cell, 5 runs (spin-polarised, cell with vacuum): from 87 s (28 atoms, 36 k-points, 5 steps) to 12 min (56 atoms, 24 k-points, 7 steps) on 16 vCPUs (AMD EPYC), summing to 26 min.", "r²SCAN single point, 10 runs (spin-polarised): from 62 s (14 atoms, 972 k-points) to 8.4 min (84 atoms, 45 k-points, cell with vacuum) on 16 vCPUs (AMD EPYC), summing to 40 min.", "Together these used 20 vCPU-hours.", "These runs were for 5 cuts of its faces together."]}}